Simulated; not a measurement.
{"formula": "MgIr4ZnGa2", "space_group": "P4/mmm", "property": "plasma frequency and Fermi velocity", "method": {"name": "r²SCAN", "program": "The DFT code and BoltzTraP2 26.3.1", "known_error": "In our tests on 28 metals, its plasma frequencies missed the measured ones by 13% in the median and were mostly too high, most of all in the magnets Fe and FeSn, at 1.7 and 2.6 times the measured."}, "notes": ["BoltzTraP2 interpolated the bands from 180 irreducible k-points. The sums over the Fermi surface are at 300 K, without spin–orbit coupling. The plasma frequency is Drude's, unscreened. All electrons are taken to have one mean free path λ, which isn't calculated. Correlations that make electrons heavier are left out."], "values": {"plasma_frequency_eV": 6.59, "rms_fermi_velocity_1e5_m_per_s": 10.4, "resistivity_times_mean_free_path_1e-16_ohm_m2": 11.9, "lowest_plasma_frequency_eV": 6.16, "highest_plasma_frequency_eV": 6.79, "resistivity_times_mean_free_path_along_best_axis_1e-16_ohm_m2": 11.2, "resistivity_times_mean_free_path_along_worst_axis_1e-16_ohm_m2": 13.6}, "structure": {"cell": {"a": 4.275, "c": 6.05}, "sites": [["Mg", "1a", 0, 0, 0], ["Ir", "4i", 0, 0.5, 0.2553], ["Zn", "1d", 0.5, 0.5, 0.5], ["Ga", "1b", 0, 0, 0.5], ["Ga", "1c", 0.5, 0.5, 0]], "relaxed_in": "r²SCAN", "starting_structure": "a calculated one from the Open Quantum Materials Database"}, "ground_state": {"method": "r²SCAN", "program": "dft", "energy_above_hull_meV_per_atom": 0, "magnetic_order": "none"}, "notes_on_the_results": {"notes": ["The plasma frequency is 6.79 eV in the ab plane and 6.16 along c, with a root mean square of 6.59. On their own k-mesh, these sums have 0.21 states per eV and atom at the Fermi level.", "The resistivity times λ is 11.2 × 10⁻¹⁶ Ω m² in the ab plane and 13.6 along c, with a harmonic mean of 11.9."]}, "run_times": {"this_property": ["r²SCAN single point with band energies, 2 runs (8 atoms, 392 k-points): 11 s (bands at 75 k-points) and 15 s (bands at 180 k-points) on 4 vCPUs (AMD EPYC).", "r²SCAN single point with band energies (8 atoms, 392 k-points, bands at 320 k-points): 11 s on 16 vCPUs (AMD EPYC).", "BoltzTraP2, band interpolation and Boltzmann transport, 2 runs (8 atoms, 7 bands): 12 s (180 irreducible k-points) and 14 s (75 irreducible k-points) on 4 vCPUs (AMD EPYC).", "Together these used 6.4 vCPU-minutes."]}}